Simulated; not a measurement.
{"material": "amorphous SiO₂/largely crystalline HfO₂ with an oxide layer of Sr, at 10.9×10¹⁴ cations/cm²", "family": "thinner and thicker dipole layers between amorphous silica and largely crystalline hafnia", "design": {"dopant": "Sr", "codopant": null, "share": 50, "cations": 12}, "added_cations_1e14_per_cm2": {"Sr": 10.88}, "method": "Learned potentials made this structure. NEP89 quenched the two films, and PET-MAD relaxed them, and then, with every mass set to 25 u, melted the middle of the stack at 5000 K, held it at 3200 K for 4.5 ps, cooled it to 1400 K in 9 ps and then to 100 K, and relaxed it. r²SCAN at 500 eV (PAW, Γ point, dipole correction) then relaxed it for up to 12 steps, towards 0.12 eV/Å. Atoms tagged 0 stayed where the potentials put them, and those tagged 2 moved as one body. The undoped stacks' and crystalline oxides' values were calculated beforehand in the DFT code, with the same PAW files. A threshold shift is the vacuum step of a blank, which is the same stack with a layer of HfO₂, less this stack's. The blank's layer has as many cations as this one. What HSE06 adds to the blank is taken from a blank with eight. No cell was tested for whether bonds still join the silica to the hafnia.", "check_against_measurements": "At this dose the method failed its check. With La, Al and Y, mean shifts from the blank were 0.37 V off, where predicting no shift gives 0.29, though the three came out in the measured order. From the stack with no layer, which wasn't the check's zero, they were 0.20 V off. The measured values were interpolated or scaled from other doses, and the other elements and quantities are unchecked at this one. Measured with Sr alone, in other stacks: the most negative of five caps of unknown dose (Kirsch et al., Applied Physics Letters, 2008), whose shifts were 0.25 to 0.6 V in size (Sivasubramani et al., VLSI Symposium 2007).", "limits": "There is no silicon channel, gate metal or fixed charge, and the layer was put at the interface by hand. The potentials have no explicit long-range electrostatics. PET-MAD's energies favour large dipoles more than r²SCAN's do, so it probably exaggerates differences between layers. The slab's free faces can set its gap. The melt's height is fixed by an assumed volume for each oxide, which the added thickness mostly repeats.", "note": "This is one small glass. Its step scatters from glass to glass by 0.6 to 1.2 V, depending on the layer, so only the mean of many is a prediction. A state's shares are as the DFT code divides it among the atoms, and another division would give other shares.", "zero_of_the_shifts": "The blank only adds HfO₂ to HfO₂, which should shift nothing, yet its vacuum step lies 0.41 ± 0.05 V from that of the stack with no layer, for an unknown cause. So the zero of these shifts is unsure by about that much, and those from the blank were mostly more negative than the measured ones.", "threshold_shift_of_all_cells_V": {"mean": -1.608, "standard_error": 0.092, "cells": 128, "mean_from_the_stack_with_no_layer": -1.198}, "r2SCAN": {"vacuum_step_hafnia_less_silica_eV": -0.612, "slab_gap_eV": 4.063, "highest_filled_state_shares": {"O": 0.94, "Si": 0.0, "Hf": 0.03, "Sr": 0.02}, "lowest_empty_state_shares": {"O": 0.47, "Si": 0.01, "Hf": 0.49, "Sr": 0.04}, "threshold_shift_V": -1.044, "largest_force_left_eV_per_angstrom": 0.782, "dopants": {"Sr": {"effective_coordination_number": 5.17, "oxygen_bond_angstrom": 2.52, "share_of_its_oxygens_on_Si": 0.51, "share_of_its_oxygens_on_Hf": 0.58}}, "Si_O_Si_bridges": 39, "oxygens_on_one_Si": 18, "O_O_bonds": 0}, "structure_from_the_learned_potentials": {"cell_angstrom": [10.5, 10.5, 30.0], "elements": "O O O O O O O O Si O Si O O O Si O Si O O Si O Si O O Si Si Si O O O Si O O O Si O Si O O O Si O O O O O O O O Si Si Si Si O Si O O O O Si O O Si O Si O Si O O O Si Si Hf O O Hf Hf O O O O Hf O O O O O Hf O Hf O O O O Hf O O Hf O Hf O Hf O O O O O O Hf O O O O Hf Hf Hf O Hf O O Hf O O O Hf O Hf O O O Hf Hf O O Hf O Hf O O O Hf O Hf O O O Sr Sr Sr O Sr O Sr O Sr O O O Sr O O Sr Sr Sr Sr O O Sr", "tags": "001010101101101100101000000111100101010101101000101000101111001110101011212122221212212111121121211212122211222212112122112122122122112111121211111111111111111111111111", "positions_angstrom": [[5.346, 7.885, 5.325], [6.791, 5.822, 5.726], [9.495, 9.886, 9.328], [0.037, 2.566, 6.541], [7.266, 5.167, 9.695], [3.437, 4.273, 7.96], [0.701, 5.517, 11.746], [1.665, 0.792, 5.573], [7.218, 8.742, 17.644], [8.178, 6.929, 11.447], [1.586, 2.216, 6.335], [5.405, 1.58, 11.784], [10.022, 0.682, 12.201], [2.336, 8.826, 7.071], [8.263, 0.403, 9.31], [1.766, 3.703, 9.689], [7.77, 0.373, 6.174], [4.191, 5.452, 5.701], [2.771, 1.703, 12.217], [1.474, 7.513, 7.548], [5.665, 9.4, 12.315], [8.383, 5.905, 5.995], [7.542, 0.557, 7.769], [5.347, 9.317, 7.521], [9.937, 8.491, 5.785], [5.214, 8.133, 8.636], [2.143, 9.734, 5.71], [0.175, 3.001, 11.432], [8.083, 7.34, 17.502], [3.905, 8.458, 9.519], [9.411, 1.978, 11.482], [5.153, 6.782, 7.721], [8.458, 3.424, 7.86], [5.766, 6.059, 11.651], [2.932, 2.97, 8.775], [1.787, 8.635, 11.157], [5.375, 6.476, 6.124], [0.878, 9.671, 14.513], [8.534, 5.994, 7.62], [3.31, 6.321, 10.902], [9.028, 3.075, 6.362], [5.635, 8.553, 18.112], [9.896, 4.887, 9.594], [8.937, 9.77, 5.874], [3.905, 5.717, 13.422], [9.098, 7.178, 5.248], [3.725, 9.862, 5.269], [1.899, 6.135, 6.768], [8.909, 1.816, 9.941], [8.52, 4.809, 8.73], [6.911, 6.525, 10.581], [2.922, 4.879, 6.529], [5.168, 9.394, 5.893], [10.449, 7.977, 7.239], [2.064, 9.142, 15.49], [0.84, 8.941, 5.006], [6.442, 7.774, 9.632], [8.357, 2.825, 12.398], [3.253, 8.225, 14.844], [7.767, 2.206, 13.832], [6.382, 10.398, 5.46], [2.355, 1.893, 7.721], [2.708, 7.679, 10.296], [3.81, 2.073, 9.775], [6.337, 0.25, 11.913], [8.192, 1.866, 5.666], [4.258, 5.463, 11.889], [2.261, 3.598, 5.737], [1.653, 7.178, 9.1], [8.988, 4.465, 5.51], [0.591, 4.368, 10.637], [4.019, 2.285, 11.416], [3.922, 2.422, 24.569], [9.396, 4.899, 15.552], [2.633, 4.176, 24.939], [5.573, 9.429, 19.989], [1.257, 4.174, 23.469], [0.134, 9.425, 23.172], [7.914, 5.918, 22.978], [7.909, 9.419, 22.978], [6.302, 2.526, 19.39], [3.919, 9.422, 24.57], [3.921, 8.433, 20.415], [5.388, 5.923, 23.171], [5.073, 7.672, 24.99], [6.513, 4.178, 21.461], [2.661, 9.423, 22.986], [2.123, 4.058, 17.66], [6.69, 0.397, 21.25], [7.668, 5.721, 16.324], [9.834, 1.338, 17.818], [7.879, 7.671, 24.93], [8.878, 4.082, 20.512], [1.853, 10.016, 18.828], [1.256, 7.675, 23.471], [10.33, 9.464, 20.14], [2.628, 0.673, 24.941], [2.11, 9.306, 20.792], [1.408, 7.602, 21.364], [3.924, 5.922, 24.567], [9.163, 1.118, 20.679], [6.508, 4.174, 23.464], [3.825, 4.368, 18.996], [10.319, 7.675, 24.994], [5.075, 4.173, 24.992], [2.631, 7.676, 24.942], [7.403, 6.658, 14.628], [1.455, 4.234, 21.299], [9.167, 9.422, 24.562], [2.664, 5.926, 22.986], [0.137, 2.425, 23.173], [5.383, 9.425, 23.174], [6.822, 7.863, 21.226], [9.169, 2.424, 24.562], [5.703, 4.021, 18.215], [3.262, 0.932, 17.82], [5.07, 0.674, 24.994], [0.356, 0.911, 19.414], [7.877, 0.675, 24.927], [10.318, 0.674, 24.991], [9.602, 3.075, 16.704], [9.362, 6.602, 20.155], [7.88, 4.176, 24.94], [4.421, 0.436, 19.378], [6.5, 0.674, 23.462], [7.911, 2.432, 22.979], [8.524, 9.699, 20.954], [0.14, 5.926, 23.178], [10.322, 4.172, 24.993], [1.557, 0.697, 21.306], [1.254, 0.674, 23.469], [9.169, 5.922, 24.565], [4.128, 2.623, 17.113], [1.651, 5.926, 18.858], [6.503, 7.674, 23.461], [2.002, 2.134, 18.825], [0.173, 5.044, 20.052], [1.428, 8.054, 16.518], [0.082, 4.032, 18.303], [2.662, 2.42, 22.987], [7.583, 5.883, 20.749], [5.385, 2.425, 23.173], [7.632, 2.533, 20.801], [1.099, 2.95, 16.147], [7.267, 0.716, 13.274], [7.658, 9.429, 19.139], [3.69, 7.058, 17.324], [10.008, 7.773, 10.273], [10.473, 7.859, 18.313], [6.343, 5.625, 19.262], [8.559, 5.208, 13.151], [6.782, 3.339, 14.322], [1.709, 6.314, 14.325], [2.77, 10.488, 16.145], [1.151, 1.543, 14.103], [9.01, 1.91, 14.878], [4.222, 3.888, 11.592], [5.641, 5.354, 16.567], [8.921, 9.786, 14.542], [7.719, 3.839, 17.313], [7.442, 9.603, 16.35], [3.42, 6.042, 20.763], [3.547, 2.482, 20.794], [5.402, 7.778, 13.892], [1.37, 0.416, 10.562], [2.74, 5.181, 16.18], [7.133, 0.106, 10.476], [4.557, 3.872, 14.963]]}, "structure_after_r2SCAN": {"cell_angstrom": [10.5, 10.5, 30.0], "elements": "O O O O O O O O Si O Si O O O Si O Si O O Si O Si O O Si Si Si O O O Si O O O Si O Si O O O Si O O O O O O O O Si Si Si Si O Si O O O O Si O O Si O Si O Si O O O Si Si Hf O O Hf Hf O O O O Hf O O O O O Hf O Hf O O O O Hf O O Hf O Hf O Hf O O O O O O Hf O O O O Hf Hf Hf O Hf O O Hf O O O Hf O Hf O O O Hf Hf O O Hf O Hf O O O Hf O Hf O O O Sr Sr Sr O Sr O Sr O Sr O O O Sr O O Sr Sr Sr Sr O O Sr", "tags": "001010101101101100101000000111100101010101101000101000101111001110101011212122221212212111121121211212122211222212112122112122122122112111121211111111111111111111111111", "positions_angstrom": [[5.346, 7.885, 5.325], [6.791, 5.822, 5.726], [9.608, 9.849, 9.253], [0.037, 2.566, 6.541], [7.299, 5.123, 9.734], [3.437, 4.273, 7.96], [0.954, 5.684, 11.464], [1.665, 0.792, 5.573], [6.498, 8.402, 17.365], [8.209, 6.843, 11.505], [1.586, 2.216, 6.335], [5.434, 1.325, 11.555], [10.335, 0.805, 11.898], [2.336, 8.826, 7.071], [8.335, 0.316, 9.245], [1.694, 3.537, 9.723], [7.77, 0.373, 6.174], [4.191, 5.452, 5.701], [2.862, 1.746, 12.252], [1.474, 7.513, 7.548], [5.299, 9.115, 11.869], [8.383, 5.905, 5.995], [7.542, 0.557, 7.769], [5.347, 9.317, 7.521], [9.937, 8.491, 5.785], [5.214, 8.133, 8.636], [2.143, 9.734, 5.71], [-0.232, 3.398, 11.51], [7.573, 7.173, 17.224], [3.877, 8.484, 9.452], [9.42, 1.992, 11.352], [5.153, 6.782, 7.721], [8.458, 3.424, 7.86], [5.853, 5.962, 11.683], [2.932, 2.97, 8.775], [1.936, 8.531, 11.244], [5.375, 6.476, 6.124], [0.484, 9.186, 14.187], [8.534, 5.994, 7.62], [3.511, 6.211, 10.649], [9.028, 3.075, 6.362], [4.972, 8.036, 17.904], [9.961, 4.978, 9.449], [8.937, 9.77, 5.874], [3.791, 5.652, 13.262], [9.098, 7.178, 5.248], [3.725, 9.862, 5.269], [1.899, 6.135, 6.768], [8.905, 1.768, 9.833], [8.52, 4.809, 8.73], [6.947, 6.509, 10.598], [2.922, 4.879, 6.529], [5.168, 9.394, 5.893], [10.449, 7.977, 7.239], [1.623, 8.76, 15.263], [0.84, 8.941, 5.006], [6.443, 7.713, 9.623], [8.127, 2.403, 12.271], [2.926, 7.914, 14.761], [7.388, 1.7, 13.559], [6.382, 10.398, 5.46], [2.355, 1.893, 7.721], [2.776, 7.601, 10.272], [3.802, 2.043, 9.741], [6.219, -0.117, 11.657], [8.192, 1.866, 5.666], [4.323, 5.403, 11.795], [2.261, 3.598, 5.737], [1.644, 7.215, 9.103], [8.988, 4.465, 5.51], [0.567, 4.446, 10.54], [4.116, 2.208, 11.366], [3.24, 2.09, 24.162], [8.728, 4.46, 15.62], [1.951, 3.843, 24.532], [4.902, 8.926, 19.767], [0.574, 3.842, 23.062], [-0.548, 9.093, 22.766], [7.232, 5.586, 22.572], [7.226, 9.087, 22.571], [5.372, 2.087, 19.172], [3.236, 9.09, 24.163], [3.212, 7.972, 20.059], [4.705, 5.591, 22.764], [4.39, 7.34, 24.583], [5.723, 3.885, 21.025], [1.978, 9.091, 22.58], [1.46, 3.626, 17.251], [6.047, 0.096, 20.924], [7.03, 5.316, 16.388], [9.275, 0.515, 17.188], [7.196, 7.339, 24.524], [8.098, 3.676, 20.266], [1.256, 9.703, 18.444], [0.573, 7.343, 23.064], [9.672, 9.216, 19.736], [1.945, 0.341, 24.534], [1.461, 9.029, 20.389], [0.706, 7.312, 20.911], [3.242, 5.59, 24.16], [8.45, 0.883, 20.086], [5.825, 3.842, 23.057], [3.203, 4.119, 18.512], [9.637, 7.343, 24.587], [4.392, 3.841, 24.585], [1.948, 7.343, 24.536], [6.795, 6.208, 14.684], [0.794, 3.876, 20.916], [8.485, 9.09, 24.155], [1.982, 5.594, 22.579], [-0.546, 2.093, 22.766], [4.701, 9.093, 22.767], [6.091, 7.452, 20.82], [8.487, 2.092, 24.156], [5.012, 3.44, 17.762], [2.809, 0.472, 17.545], [4.388, 0.342, 24.587], [-0.253, 0.681, 18.895], [7.195, 0.343, 24.52], [9.635, 0.342, 24.584], [8.901, 2.558, 16.439], [8.728, 6.075, 19.72], [7.198, 3.844, 24.533], [3.746, -0.034, 19.234], [5.818, 0.342, 23.055], [7.228, 2.1, 22.572], [7.904, 9.497, 20.525], [-0.543, 5.594, 22.771], [9.639, 3.84, 24.586], [0.866, 0.403, 20.895], [0.571, 0.342, 23.062], [8.486, 5.59, 24.158], [3.708, 2.122, 16.715], [0.697, 5.235, 18.303], [5.821, 7.342, 23.054], [1.583, 1.749, 18.395], [-0.614, 4.391, 19.679], [0.944, 7.711, 16.294], [-0.628, 2.887, 18.315], [1.98, 2.088, 22.58], [6.911, 5.496, 20.302], [4.702, 2.093, 22.766], [6.827, 2.139, 20.452], [0.407, 2.582, 15.858], [7.103, 0.138, 13.079], [6.931, 9.202, 18.785], [3.228, 6.483, 16.908], [10.086, 7.817, 10.507], [9.955, 7.43, 18.097], [6.056, 5.163, 18.569], [7.85, 4.833, 13.147], [6.296, 2.758, 13.985], [1.5, 6.135, 13.832], [2.217, 10.2, 15.812], [1.034, 1.121, 13.986], [8.54, 1.475, 14.695], [4.415, 3.798, 11.546], [5.033, 4.818, 16.208], [8.682, 9.606, 15.181], [7.026, 3.164, 17.061], [6.407, 9.187, 15.98], [2.542, 5.672, 20.344], [2.997, 2.14, 20.446], [5.228, 7.954, 13.958], [1.605, 0.287, 10.385], [2.163, 4.671, 15.733], [7.207, -0.145, 10.348], [4.07, 3.476, 14.497]]}, "run_times": ["melt and quench of 2 cells with the learned potential PET-MAD, 64 runs (168 atoms): 3,206 to 5,577 s each on 4 vCPUs (AMD EPYC, Intel Xeon).", "r²SCAN relaxation, 128 runs (168 atoms): 98 to 1,326 s each on 16 vCPUs (AMD EPYC, Intel Xeon).", "HSE06 single point, 4 runs (168 atoms): 426 to 1,154 s each on 16 vCPUs (AMD EPYC, Intel Xeon)."]}